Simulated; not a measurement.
{"formula": "MgNi2O3", "space_group": "P-3m1", "property": "refractive index and optical absorption", "method": {"name": "r²SCAN+U by independent particles, moved to HSE06's gap, without excitons, local fields, phonons or spin–orbit coupling", "program": "dft", "known_error": "We have no test on magnets, and in our tests on 54 other crystals with direct gaps over 1.2 eV, it missed the refractive index measured below the gap by 3% on average."}, "notes": ["In a magnet one shift for all transitions is crude, and those within an ion's own shell, which colour many such crystals, are missing.", "The onsets share the error of HSE06's gap. In our tests on 44 magnetic insulators of 3d metals, HSE06 missed the measured gap, mostly an edge of absorption, by 0.7 eV on average, and was usually too wide.", "Coordinates of k are in the reciprocal axes of the conventional cell.", "The remaining notes are on the crystal's structure and ground state.", "In our tests on oxides of divalent Mn or Ni, the gap in r²SCAN with a U was mostly too narrow, by up to 1.8 eV.", "r²SCAN+U can choose the wrong magnetic order, or give one to a crystal that really has none."], "caution": "The crystal's structure or ground state is in some doubt; see the notes after the results.", "values": {"refractive_index_at_long_wavelengths": 1.99, "electronic_permittivity": 3.98, "refractive_index_at_589_nm": 2.04, "birefringence_at_long_wavelengths": 0.0, "birefringence_at_589_nm": 0.001, "abbe_number": 32, "onset_of_direct_absorption_at_1_per_μm_eV": 5.13, "onset_above_band_gap_eV": 0.12, "onset_of_direct_absorption_at_10_per_μm_eV": 5.32, "direct_absorption_at_589_nm_per_μm": 0, "efficiency_of_an_ideal_solar_cell_0.5_μm_thick_by_direct_absorption_percent": 0.0}, "structure": {"cell": {"a": 2.971, "c": 7.21}, "sites": [["Mg", "1a", 0, 0, 0], ["Ni", "2d", "1/3", "2/3", 0.3329], ["O", "1b", 0, 0, 0.5], ["O", "2d", "1/3", "2/3", 0.8353]], "relaxed_in": "r²SCAN+U (U = 2.4 eV on Ni)", "starting_structure": "a calculated one from the Open Quantum Materials Database"}, "ground_state": {"method": "r²SCAN+U", "program": "dft", "energy_above_hull_meV_per_atom": 11, "magnetic_order": "antiferromagnetic"}, "notes_on_the_results": {"notes": ["Every transition is moved up by 1.12 eV, which makes the least direct gap 5.13 eV, as in HSE06. The band gap in HSE06 is 5.01 eV, and without phonons nothing is absorbed between the two.", "The transition across r²SCAN+U's least direct gap, at a point near k = (0.16, 0, 0.49), is weak: its Kane energy 2|p|²/m is 0.14 eV, as a mean over polarisations (0.22 across c and 0.00 along c). No transition at that point up to 3.0 eV higher has a mean Kane energy of 1 eV.", "Up to 12 eV, the mean ε₂, smoothed, has peaks of 7.4 at 5.8 eV and 3.4 at 7.8 eV.", "The remaining notes are on the crystal's structure and ground state.", "Another structure of this formula, one from OQMD in space group Immm, lies 8 meV per atom below the crystal."]}, "run_times": {"this_property": ["HSE06 single point with band energies (6 atoms, 147 k-points, bands at 7 k-points, spin-polarised): 23 s on 16 vCPUs (AMD EPYC).", "r²SCAN+U single point with independent-particle optics, 2 runs (6 atoms, 735 k-points, spin-polarised): 34 s (1 k-point for the optics, 20 empty bands) and 8.5 min (25 empty bands) on 4 vCPUs (AMD EPYC).", "Together these used 42 vCPU-minutes."]}}